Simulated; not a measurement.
{"material": "amorphous Sc₀.₉Sn₀.₁O₁.₅₅ on monolayer WS₂", "family": "amorphous insulators on monolayer channels", "design": {"channel": "WS2", "host": "Sc", "guest": "Sn", "share": 0.1, "nitrogen": 0}, "what": "one periodic stack of amorphous Sc₀.₉Sn₀.₁O₁.₅₅ and monolayer WS₂, with two interfaces", "formula": "Sc42Sn5W12H8O77S24", "method": "A stack is periodic, with one perfect trigonal prismatic sheet of 12 formula units between the two faces of a film of the insulator. The film was melted and quenched alone by the learned potential PET-MAD, with every mass set to 25 u, and four hydrogens on each face, which extra anions balance (two H₂O in an oxide). Restraints kept it within 21 Å, the anions apart, and each hydrogen on an anion near its face. That potential, with D3's dispersion, laid the sheet on the film and set the stack's height. Then r²SCAN+rVV10 relaxed its atoms for up to about eight steps at Γ, and r²SCAN at one other k-point lined up the sheet and the film's middle by the potentials at their atoms. The insulator's edges are medians over 6 cells of the glass alone, which PET-MAD quenched and r²SCAN relaxed. They are from PBE0 with 1/ε∞ of exact exchange, in one snapshot of PET-MAD's zero-point and 300 K vibrations. The sheet is cut from the 2H crystal, as r²SCAN+rVV10 relaxes that. Its edges are the free sheet's in HSE06, each moved as spin–orbit coupling moves r²SCAN's. The code is our DFT code, but for the crystal, the spin–orbit shifts and the glass's ε∞, which are VASP's.", "check_against_measurements": {"summary": "This method failed its check, against 20 barriers for holes by photoemission on MoS₂ and WS₂ of one or more layers. A change of insulator was 1.31 eV off (root mean square), where 0.5 was allowed and predicting no change gives 1.28. The values were 1.0 eV off, and the worst, one each of TiO₂ and ZnO, 2.5 eV. Three changes of channel on silica were 0.95 eV off, against 0.57. Six conduction edges by internal photoemission were from 0.4 eV too low to 1.4 eV too high. These figures are from before hydrogen was tethered to the anions in the melt. The channel's gap, which the barrier for electrons subtracts, is unchecked, as are the density, the permittivity and the bonds.", "properties": {}}, "caveats": ["The barriers rest on the dipoles of the film's faces, which the potential and the assumed amount of hydrogen set, and the standard errors leave that out. The potential feels no long-range field, and nothing keeps a film unpolarised. So a stack's barriers are for the film's middle, between faces whose own can differ by 2 eV. An insulator that is grown on a sheet may meet it quite differently, and its screening of the sheet's gap isn't included.", "A stack has a gap if r²SCAN gives it over 0.3 eV at its one k-point. The others are averaged in, and the mean is unsound if they are the majority.", "By our own rule, a cell is partly crystallised if its cations' strongest Bragg peak is over half a perfect crystal's. Glassy ones have 0.15 to 0.4 of it, and some lie between.", "The hybrid's gaps of these glasses can miss those of real films by about 2 eV either way. Silica's is 9.9 eV against a measured 8.9 (Afanas'ev and Stesmans, 2000).", "The quick quench leaves defects in some films, such as molecules of water, or silicon with under four anions."], "this_stack": {"electron_barrier_ev": 2.286, "hole_barrier_ev": 1.04, "r2scan_gap_at_one_k_point_ev": 0.032}, "mean_of_all_stacks": {"electron_barrier_ev": 2.176, "hole_barrier_ev": 1.15, "percent_with_a_gap": 75.0}, "partly_crystallised": false, "strongest_bragg_peak_of_the_cations": 0.273, "closest_pair_across_without_hydrogen": {"atoms": "S–O", "angstrom": 2.9}, "hydrogens_on_no_anion": 0, "oxygens_with_two_or_more_hydrogens": 0, "quench_ps": 14.4, "structure_from_learned_potential": {"lattice_angstrom": [[10.97, 0.0, 0.0], [-5.485, 9.5, 0.0], [0.0, 0.0, 25.185]], "sites_fractional": [["W", 0.1569, 0.6705, 0.0527], ["S", 0.822, 0.3363, 0.9908], ["S", 0.8233, 0.3367, 0.1143], ["W", 0.3231, 0.0032, 0.053], ["S", 0.9898, 0.6705, 0.9911], ["S", 0.9904, 0.6703, 0.1148], ["W", 0.1561, 0.1701, 0.0527], ["S", 0.8232, 0.8369, 0.9912], ["S", 0.8232, 0.837, 0.1154], ["W", 0.3233, 0.5048, 0.0524], ["S", 0.9898, 0.1694, 0.9908], ["S", 0.9906, 0.1713, 0.1149], ["W", 0.4904, 0.8372, 0.0532], ["S", 0.1568, 0.504, 0.9904], ["S", 0.1558, 0.5035, 0.1142], ["W", 0.4905, 0.3372, 0.0527], ["S", 0.1565, 0.0033, 0.9913], ["S", 0.157, 0.0045, 0.115], ["W", 0.6568, 0.6702, 0.0532], ["S", 0.3238, 0.3368, 0.9908], ["S", 0.3227, 0.3389, 0.1137], ["W", 0.823, 0.0034, 0.0532], ["S", 0.4909, 0.6709, 0.9909], ["S", 0.4895, 0.6698, 0.1151], ["W", 0.6566, 0.1693, 0.0533], ["S", 0.3242, 0.838, 0.9912], ["S", 0.3231, 0.8368, 0.1151], ["W", 0.8229, 0.5035, 0.0528], ["S", 0.4913, 0.1698, 0.9916], ["S", 0.4888, 0.1699, 0.1146], ["W", 0.9895, 0.8371, 0.0532], ["S", 0.6564, 0.5032, 0.9909], ["S", 0.6564, 0.5028, 0.115], ["W", 0.9898, 0.3365, 0.0524], ["S", 0.6567, 0.0036, 0.9911], ["S", 0.6567, 0.0039, 0.1154], ["O", 0.1598, 0.2147, 0.7183], ["Sc", 0.7638, 0.333, 0.2854], ["Sc", 0.0631, 0.3223, 0.4732], ["Sn", 0.9302, 0.6087, 0.5944], ["O", 0.1195, 0.9967, 0.3788], ["Sc", 0.6949, 0.6624, 0.2992], ["O", 0.101, 0.2753, 0.6114], ["O", 0.409, 0.5239, 0.7642], ["O", 0.2115, 0.7295, 0.2947], ["O", 0.4385, 0.1835, 0.433], ["Sc", 0.9068, 0.8905, 0.3697], ["O", 0.3713, 0.1761, 0.8934], ["O", 0.7214, 0.9001, 0.5966], ["Sn", 0.5399, 0.2103, 0.7181], ["O", 0.9057, 0.2825, 0.4229], ["O", 0.349, 0.0171, 0.3119], ["O", 0.4005, 0.1077, 0.5543], ["O", 0.249, 0.1198, 0.6304], ["Sc", 0.1579, 0.4675, 0.7604], ["O", 0.8283, 0.1907, 0.2893], ["O", 0.6279, 0.6425, 0.5269], ["O", 0.491, 0.9278, 0.5743], ["Sc", 0.6473, 0.6799, 0.4434], ["O", 0.9509, 0.7027, 0.5256], ["Sc", 0.3299, 0.4523, 0.3659], ["O", 0.8208, 0.8693, 0.287], ["Sc", 0.4244, 0.6803, 0.6954], ["O", 0.8523, 0.0465, 0.3739], ["O", 0.5703, 0.8678, 0.2401], ["Sc", 0.7306, 0.9835, 0.299], ["O", 0.5049, 0.3516, 0.675], ["Sc", 0.8477, 0.8185, 0.5315], ["Sc", 0.6253, 0.988, 0.6401], ["O", 0.4826, 0.2874, 0.7812], ["O", 0.6881, 0.7241, 0.3693], ["O", 0.9209, 0.4732, 0.2297], ["Sc", 0.4715, 0.1483, 0.8356], ["O", 0.892, 0.8104, 0.4474], ["O", 0.0813, 0.8243, 0.7246], ["O", 0.837, 0.1628, 0.6478], ["O", 0.9766, 0.3386, 0.7274], ["Sc", 0.2237, 0.6534, 0.5574], ["O", 0.9534, 0.7449, 0.3336], ["O", 0.0752, 0.6708, 0.4117], ["O", 0.6029, 0.2345, 0.3421], ["O", 0.652, 0.8797, 0.7074], ["Sc", 0.9393, 0.6149, 0.7332], ["O", 0.2333, 0.4992, 0.6807], ["O", 0.2235, 0.2761, 0.496], ["Sc", 0.9437, 0.1376, 0.7136], ["O", 0.8304, 0.0913, 0.7809], ["O", 0.8995, 0.1723, 0.5157], ["Sc", 0.4053, 0.7391, 0.2943], ["O", 0.3822, 0.3012, 0.3458], ["Sc", 0.3984, 0.0135, 0.4847], ["O", 0.4662, 0.7024, 0.4663], ["O", 0.3927, 0.6285, 0.5714], ["Sc", 0.2886, 0.6972, 0.4335], ["O", 0.151, 0.296, 0.4005], ["O", 0.3392, 0.934, 0.8216], ["O", 0.5809, 0.8874, 0.8557], ["O", 0.7698, 0.6565, 0.7368], ["O", 0.745, 0.3883, 0.7463], ["Sc", 0.5608, 0.3622, 0.3947], ["O", 0.6873, 0.2471, 0.8578], ["Sc", 0.0136, 0.3924, 0.6451], ["O", 0.1598, 0.3822, 0.2991], ["Sn", 0.8878, 0.5666, 0.374], ["Sc", 0.4362, 0.2063, 0.2897], ["Sc", 0.8168, 0.2785, 0.7891], ["O", 0.3444, 0.2668, 0.2285], ["O", 0.8197, 0.7125, 0.6138], ["O", 0.2589, 0.7966, 0.5009], ["Sc", 0.7728, 0.7893, 0.6789], ["Sc", 0.1486, 0.0266, 0.6978], ["Sc", 0.1037, 0.5352, 0.2716], ["O", 0.5643, 0.1419, 0.6464], ["O", 0.4736, 0.5722, 0.2902], ["O", 0.1264, 0.6274, 0.7625], ["Sc", 0.2741, 0.3251, 0.6515], ["O", 0.9474, 0.4462, 0.333], ["Sc", 0.5593, 0.8106, 0.5353], ["Sc", 0.218, 0.1335, 0.5484], ["O", 0.0099, 0.9965, 0.5573], ["Sc", 0.9171, 0.099, 0.5844], ["O", 0.415, 0.3785, 0.5789], ["Sc", 0.3789, 0.4956, 0.5073], ["O", 0.717, 0.4921, 0.3155], ["O", 0.9401, 0.534, 0.6653], ["O", 0.5808, 0.0416, 0.4498], ["O", 0.3403, 0.038, 0.7133], ["O", 0.5951, 0.2414, 0.2321], ["O", 0.7314, 0.8914, 0.4858], ["Sc", 0.5764, 0.487, 0.7374], ["Sc", 0.2724, 0.843, 0.7452], ["Sc", 0.6045, 0.5593, 0.5974], ["O", 0.2032, 0.0174, 0.4825], ["O", 0.7383, 0.5114, 0.4272], ["Sc", 0.5294, 0.2739, 0.5985], ["Sn", 0.3642, 0.7737, 0.8552], ["Sc", 0.3401, 0.95, 0.6189], ["O", 0.2767, 0.5851, 0.2265], ["O", 0.0269, 0.4923, 0.5756], ["O", 0.6007, 0.107, 0.7688], ["Sc", 0.4965, 0.0377, 0.3739], ["O", 0.0169, 0.3817, 0.8277], ["O", 0.1625, 0.7746, 0.6049], ["Sc", 0.0771, 0.8094, 0.4663], ["Sc", 0.9756, 0.2642, 0.3529], ["Sc", 0.1763, 0.8555, 0.3447], ["O", 0.4013, 0.8444, 0.6729], ["O", 0.9454, 0.9738, 0.6817], ["O", 0.3147, 0.8922, 0.4071], ["O", 0.2042, 0.5221, 0.488], ["O", 0.3216, 0.6269, 0.365], ["Sn", 0.6265, 0.9391, 0.7808], ["O", 0.5472, 0.9101, 0.3374], ["Sc", 0.7744, 0.0756, 0.4494], ["Sc", 0.3121, 0.436, 0.2467], ["O", 0.709, 0.4471, 0.5854], ["O", 0.4637, 0.4733, 0.4313], ["Sc", 0.2428, 0.1661, 0.4224], ["O", 0.5582, 0.6152, 0.67], ["O", 0.4169, 0.7679, 0.7704], ["H", 0.904, 0.4819, 0.193], ["H", 0.3808, 0.2539, 0.1956], ["H", 0.5792, 0.8368, 0.2055], ["H", 0.5823, 0.1575, 0.2148], ["H", 0.4391, 0.5743, 0.7973], ["H", 0.7225, 0.2791, 0.893], ["H", 0.2804, 0.1054, 0.9059], ["H", 0.0383, 0.4182, 0.8632]]}, "structure_after_r2scan": {"lattice_angstrom": [[10.97, 0.0, 0.0], [-5.485, 9.5, 0.0], [0.0, 0.0, 25.185]], "sites_fractional": [["W", 0.1527, 0.7175, 0.0443], ["S", 0.8188, 0.3841, 0.9826], ["S", 0.8194, 0.3845, 0.1063], ["W", 0.3193, 0.0514, 0.0444], ["S", 0.9856, 0.7182, 0.9823], ["S", 0.9864, 0.7176, 0.107], ["W", 0.1526, 0.2177, 0.0446], ["S", 0.8192, 0.8846, 0.9825], ["S", 0.8191, 0.8844, 0.1074], ["W", 0.3189, 0.5514, 0.0445], ["S", 0.9855, 0.2172, 0.9824], ["S", 0.9862, 0.2181, 0.1071], ["W", 0.486, 0.8844, 0.0447], ["S", 0.1525, 0.5508, 0.982], ["S", 0.1526, 0.5515, 0.107], ["W", 0.4858, 0.3842, 0.0445], ["S", 0.1518, 0.0506, 0.9826], ["S", 0.153, 0.0513, 0.107], ["W", 0.6528, 0.7179, 0.0449], ["S", 0.3192, 0.3842, 0.9821], ["S", 0.319, 0.3853, 0.1067], ["W", 0.819, 0.0511, 0.0449], ["S", 0.4864, 0.7178, 0.9827], ["S", 0.4854, 0.7175, 0.1071], ["W", 0.6522, 0.2169, 0.0451], ["S", 0.3198, 0.8846, 0.9821], ["S", 0.319, 0.8842, 0.1068], ["W", 0.8192, 0.5517, 0.0446], ["S", 0.4871, 0.2178, 0.9826], ["S", 0.485, 0.2173, 0.1068], ["W", 0.9856, 0.8843, 0.045], ["S", 0.6525, 0.5513, 0.9823], ["S", 0.6524, 0.5508, 0.1071], ["W", 0.9865, 0.3845, 0.0446], ["S", 0.6528, 0.0512, 0.9824], ["S", 0.6521, 0.0504, 0.1074], ["O", 0.1752, 0.2154, 0.719], ["Sc", 0.7619, 0.3171, 0.2856], ["Sc", 0.0597, 0.3028, 0.4757], ["Sn", 0.9237, 0.5808, 0.5943], ["O", 0.1087, 0.9651, 0.3897], ["Sc", 0.6949, 0.6477, 0.3024], ["O", 0.1092, 0.2623, 0.6157], ["O", 0.405, 0.5213, 0.7654], ["O", 0.2113, 0.7123, 0.2973], ["O", 0.4298, 0.1644, 0.4289], ["Sc", 0.8998, 0.8739, 0.3719], ["O", 0.3448, 0.1705, 0.8814], ["O", 0.7318, 0.8863, 0.6009], ["Sn", 0.5566, 0.2173, 0.7229], ["O", 0.9028, 0.2661, 0.4259], ["O", 0.3354, 0.0047, 0.3139], ["O", 0.411, 0.0929, 0.5543], ["O", 0.2678, 0.0753, 0.6349], ["Sc", 0.1628, 0.4624, 0.7653], ["O", 0.828, 0.1767, 0.2917], ["O", 0.6225, 0.6218, 0.533], ["O", 0.5009, 0.9111, 0.5815], ["Sc", 0.6476, 0.6552, 0.4473], ["O", 0.9564, 0.6892, 0.5277], ["Sc", 0.3219, 0.4329, 0.3701], ["O", 0.819, 0.8554, 0.2911], ["Sc", 0.4242, 0.6785, 0.6986], ["O", 0.8486, 0.0303, 0.3764], ["O", 0.5708, 0.8598, 0.2405], ["Sc", 0.7265, 0.9696, 0.3007], ["O", 0.5123, 0.3487, 0.6775], ["Sc", 0.8487, 0.8018, 0.5377], ["Sc", 0.6351, 0.9867, 0.6443], ["O", 0.5201, 0.3173, 0.7851], ["O", 0.6884, 0.7073, 0.3739], ["O", 0.921, 0.4526, 0.2306], ["Sc", 0.4592, 0.1375, 0.8311], ["O", 0.8832, 0.7891, 0.4549], ["O", 0.0987, 0.8223, 0.7254], ["O", 0.8446, 0.1535, 0.6512], ["O", 0.9849, 0.3296, 0.7312], ["Sc", 0.2119, 0.6226, 0.5539], ["O", 0.9469, 0.728, 0.3354], ["O", 0.0714, 0.6564, 0.4136], ["O", 0.5943, 0.2174, 0.3397], ["O", 0.6506, 0.8696, 0.7086], ["Sc", 0.9502, 0.6137, 0.7339], ["O", 0.2359, 0.4935, 0.6829], ["O", 0.2211, 0.258, 0.5013], ["Sc", 0.9583, 0.1317, 0.717], ["O", 0.8401, 0.0818, 0.7835], ["O", 0.8994, 0.1466, 0.5171], ["Sc", 0.4065, 0.7239, 0.2947], ["O", 0.3907, 0.3059, 0.3383], ["Sc", 0.4013, 0.0036, 0.4834], ["O", 0.4689, 0.6886, 0.4709], ["O", 0.3816, 0.6059, 0.5731], ["Sc", 0.2948, 0.6862, 0.4344], ["O", 0.1453, 0.2712, 0.4044], ["O", 0.3462, 0.918, 0.833], ["O", 0.6004, 0.8759, 0.8582], ["O", 0.7775, 0.6516, 0.7345], ["O", 0.7643, 0.3791, 0.7467], ["Sc", 0.5561, 0.3481, 0.3912], ["O", 0.6762, 0.23, 0.8583], ["Sc", 0.015, 0.3789, 0.6489], ["O", 0.1599, 0.3689, 0.3047], ["Sn", 0.8846, 0.5493, 0.3758], ["Sc", 0.4328, 0.1901, 0.2861], ["Sc", 0.8235, 0.2667, 0.7937], ["O", 0.3513, 0.2632, 0.2239], ["O", 0.8202, 0.6917, 0.6155], ["O", 0.2634, 0.786, 0.5035], ["Sc", 0.7793, 0.7881, 0.6765], ["Sc", 0.1677, 0.0251, 0.7035], ["Sc", 0.1031, 0.517, 0.2736], ["O", 0.5623, 0.1276, 0.6539], ["O", 0.4822, 0.5728, 0.2908], ["O", 0.1334, 0.6232, 0.7668], ["Sc", 0.2852, 0.3408, 0.6561], ["O", 0.9435, 0.429, 0.3352], ["Sc", 0.5574, 0.786, 0.5419], ["Sc", 0.2225, 0.1179, 0.5549], ["O", 0.0144, 0.9807, 0.5633], ["Sc", 0.9243, 0.0877, 0.5877], ["O", 0.4103, 0.3556, 0.5834], ["Sc", 0.3775, 0.4705, 0.5107], ["O", 0.7153, 0.4753, 0.3183], ["O", 0.9497, 0.5252, 0.667], ["O", 0.5795, 0.029, 0.4488], ["O", 0.3534, 0.0607, 0.7445], ["O", 0.5941, 0.2208, 0.2308], ["O", 0.7246, 0.866, 0.4861], ["Sc", 0.5793, 0.4929, 0.7389], ["Sc", 0.282, 0.8426, 0.753], ["Sc", 0.6059, 0.5357, 0.6031], ["O", 0.2058, 0.0052, 0.4883], ["O", 0.7318, 0.4968, 0.4283], ["Sc", 0.5244, 0.2494, 0.6028], ["Sn", 0.3862, 0.7687, 0.8603], ["Sc", 0.3338, 0.9218, 0.6162], ["O", 0.2734, 0.5609, 0.229], ["O", 0.0163, 0.4612, 0.5755], ["O", 0.6106, 0.0998, 0.7704], ["Sc", 0.489, 0.0244, 0.3732], ["O", 0.0234, 0.3728, 0.8319], ["O", 0.1558, 0.7411, 0.6033], ["Sc", 0.0823, 0.8021, 0.4665], ["Sc", 0.9732, 0.249, 0.3551], ["Sc", 0.1698, 0.835, 0.3461], ["O", 0.3871, 0.8397, 0.6809], ["O", 0.9572, 0.9654, 0.6867], ["O", 0.3096, 0.8757, 0.4092], ["O", 0.2067, 0.5056, 0.4863], ["O", 0.325, 0.6131, 0.3675], ["Sn", 0.637, 0.9337, 0.7831], ["O", 0.5421, 0.8973, 0.3379], ["Sc", 0.7711, 0.0583, 0.4505], ["Sc", 0.3172, 0.4205, 0.2526], ["O", 0.7082, 0.4234, 0.5884], ["O", 0.4567, 0.4511, 0.4343], ["Sc", 0.2345, 0.1445, 0.4286], ["O", 0.5521, 0.6059, 0.6709], ["O", 0.4271, 0.7659, 0.7757], ["H", 0.9041, 0.4508, 0.1931], ["H", 0.3848, 0.2513, 0.1901], ["H", 0.5819, 0.8199, 0.2081], ["H", 0.5867, 0.1379, 0.2143], ["H", 0.4373, 0.5745, 0.798], ["H", 0.7054, 0.2843, 0.8906], ["H", 0.2454, 0.1085, 0.8856], ["H", 0.0435, 0.398, 0.8686]]}, "definitions": "The barrier for holes is the channel's valence edge less the insulator's, and that for electrons is the insulator's conduction edge less the channel's. By our own rule, the glass's valence edge passes over one filled level for every 20 anions, which in oxides usually puts it 0.2 to 0.7 eV under the highest, and with nitrogen can put it further. Its conduction edge passes over up to as many empty levels that are spread over fewer than ten atoms.", "run_times": ["r²SCAN and HSE06 on the channel in our DFT code, 2 runs (3 to 12 atoms): 22 to 28 s each on 16 vCPUs (AMD EPYC, Intel Xeon).", "melt, quench and vibrations of the glass with PET-MAD, 6 runs (107 atoms): 2,195 to 3,935 s each on 4 vCPUs (AMD EPYC).", "r²SCAN relaxation of the glass in our DFT code, 6 runs (107 atoms): 68 to 383 s each on 16 vCPUs (AMD EPYC).", "levels of the glass in our DFT code, once with HSE06 and twice with dielectric-dependent PBE0, 6 runs (107 atoms): 268 to 546 s each on 16 vCPUs (AMD EPYC, Intel Xeon).", "melt and quench of the film with PET-MAD, 16 runs (132 atoms): 838 to 2,862 s each on 4 vCPUs (AMD EPYC, Intel Xeon).", "relaxation of the sheet on the film with PET-MAD and D3, 16 runs (168 atoms): 431 to 943 s each on 4 vCPUs (AMD EPYC).", "r²SCAN+rVV10 relaxation of the stack in our DFT code, 16 runs (168 atoms): 78 to 245 s each on 16 vCPUs (AMD EPYC, Intel Xeon)."]}